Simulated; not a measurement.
{"formula": "ZnGaAsS", "space_group": "R3m", "property": "point defect", "of": {"defect": "Mg on Ga's site"}, "method": {"name": "r²SCAN supercell at one k-point, searched from several starting structures in PBEsol, corrected for its size, and set against HSE06's band edges", "program": "VASP 6.6.1, with our DFT code for the band edges and the permittivity, and pydefect 0.10.1 for the correction", "known_error": "Twenty-four acceptors' levels were 0.26 eV from measured ones on average, and mostly too deep; formation energies were 0.5 eV off for Schottky and Frenkel pairs, nearly all in halides, and a like calculation of neutral oxygen vacancies was 0.8 eV off."}, "notes": ["Charges from +1 to −1 were calculated, in a supercell of 48 atoms whose images lie 10.4 Å apart. There, at one mean-value k-point, away from Γ, VASP relaxed eight defect structures with PBEsol, and then, with r²SCAN, the best at each charge that the defect held. A relaxation stops, often at its first step in the second functional, once it is predicted to gain under 4 meV more in the first or 8 meV in the second, and that gain is counted. One that runs out of steps may have up to 50 meV left. The size correction (after Kumagai and Oba) uses a static permittivity of 10.7 to 11.1 by axis.", "Only the nearest neighbours are listed, so longer bonds may be left out.", "The remaining notes are on the crystal's structure and ground state.", "The gap in r²SCAN is typically 20 to 30% too narrow, by our tests."], "caution": "Some of these results are doubtful; see the notes after them.", "structure": {"cell": {"a": 3.922, "c": 19.163}, "sites": [["Zn", "3a", 0, 0, 0], ["Ga", "3a", 0, 0, 0.4974], ["As", "3a", 0, 0, 0.8732], ["S", "3a", 0, 0, 0.3748]], "relaxed_in": "r²SCAN", "starting_structure": "a calculated one, made by putting other elements into a structure from the Materials Project or the Crystallography Open Database and relaxing it with the learned potential PET-OMat"}, "values": {"host_band_gap_eV": 1.92, "stable_charges": [0, -1], "transition_levels": [{"charges": "0/-1", "above_valence_band_eV": 0.04, "below_conduction_band_eV": 1.87, "kind": "shallow acceptor"}], "formation_energy_with_fermi_level_at_valence_band_top_eV": {"0": 1.73, "-1": 1.77}, "formation_energy_with_fermi_level_in_mid_gap_eV": 0.81, "growth_for_these_energies": {"favours_the_defect": "most", "chemical_potentials_from_elements_at_0_K_eV": {"Mg": -1.61, "Ga": -0.68}, "in_equilibrium_with": ["the phases into which the crystal would decompose, in its place", "solid GaAs from the Materials Project", "solid ZnS from the Materials Project", "solid Zn₃As₂ from the Materials Project", "solid ZnAs₂ from the Materials Project", "solid MgS from the Materials Project"]}}, "ground_state": {"method": "r²SCAN", "program": "our DFT code", "energy_above_hull_meV_per_atom": 40, "magnetic_order": "none"}, "notes_on_the_results": {"notes": ["Aligned by the mean electrostatic potential, HSE06's valence-band top lies 0.21 eV below r²SCAN's, and its conduction-band bottom 0.23 eV above r²SCAN's, whose gap is 1.48 eV with the supercell's settings. Unless it is said below, a deep level stays put while those edges move, so its depth changes by that edge's shift.", "The level (0/−1) is shallow: no deeper state of its hole was found by a search that began in PBEsol, and a hydrogen-like model with a calculated band mass of 0.39 free-electron masses binds it by roughly 0.045 eV.", "At a charge of −1, it has 1 S at 2.38 Å and 3 As at 2.51 Å, where Ga had 1 S at 2.35 Å and 3 As at 2.41 Å.", "These energies put the crystal 40 meV per atom above its competing phases of other formulas, so it is taken as level with them, which narrows the chemical potentials' range or fixes them.", "With the Fermi level less than 0.15 eV below the conduction-band bottom its energy is below zero, so it would form until it had pushed the Fermi level back."]}, "run_times": {"this_property": ["Our DFT code, r²SCAN single point (4 atoms, 108 k-points): 7 s on 4 vCPUs (Intel Xeon).", "Our DFT code, HSE06 single point with band energies (4 atoms, 196 k-points, bands at 1 k-point): 32 s on 16 vCPUs (AMD EPYC).", "Our DFT code, r²SCAN single point with band energies (4 atoms, 256 k-points, bands at 4 k-points): 6 s on 4 vCPUs (AMD EPYC).", "Our DFT code, r²SCAN DFPT Γ-point phonons, permittivity and Born charges with their ground state (4 atoms, 256 k-points, 864-point k-mesh for the density and further k-points of its own for the field's response): 91 s on 4 vCPUs (AMD EPYC).", "pydefect, finite-size charge corrections, 7 runs: 2 to 3 s each on 4 vCPUs (AMD EPYC), summing to 16 s.", "Its runs, timed or not, include those on the perfect crystal, and any on an element, but not those behind its hull of competing phases."]}}